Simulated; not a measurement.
{"material": "amorphous Al₄₈Si₃₆P₁₆ oxide", "nominal_atomic_percent": {"Al": 16.9, "O": 64.79, "P": 5.63, "Si": 12.68}, "how_its_cells_were_made": "The learned potential PET-MAD-S 1.6 cooled 6 melts of about 98 atoms (starting temperature 3600 to 4100 K) at 79 to 91 K/ps, with its pressure corrected to DFT's, to 45% of their starting temperature, and then to 300 K in a few ps. VASP, in r²SCAN+rVV10 without spin, then relaxed each glass's atoms and volume at 0 K. Springs kept the hot anions from pairing. So fast a quench leaves more disorder than a real glass has, and the composition may really crystallise or unmix.", "cell": "Number 2 of 6. One cell's values scatter about the glass's.", "atoms_in_the_cell": {"Al": 16, "O": 63, "P": 6, "Si": 12}, "structure": {"method": "A learned potential's quench, last relaxed in r²SCAN+rVV10 by our DFT code.", "cubic_cell_side_angstrom": 10.715, "positions_angstrom": {"Al": [[1.34, 10.5, 9.92], [10.2, 8.95, 8.3], [7.94, 8.18, 6.53], [9.22, 6.88, 3.64], [6.77, 1.49, 8.91], [9.59, 0.07, 6.05], [0.16, 0.25, 1.97], [1.18, 4.17, 8.6], [10.33, 6.18, 6.87], [4.8, 7.53, 8.7], [7.03, 9.14, 4.13], [7.61, 8.04, 9.72], [6.93, 5.87, 7.45], [6.01, 3.46, 2.68], [10.2, 6.3, 10.02], [3.88, 5.45, 4.47]], "O": [[7.42, 2.61, 3.51], [6.7, 8.37, 2.63], [8.56, 6.49, 6.87], [5.17, 8.51, 10.19], [5.04, 6.59, 1.71], [9.53, 3.99, 2.49], [4.42, 0.25, 0.4], [0.83, 2.82, 7.5], [5.64, 2.18, 9.98], [3.82, 5.56, 6.17], [7.19, 7.0, 0.29], [5.3, 5.76, 8.26], [3.22, 2.57, 0.23], [9.23, 5.29, 0.26], [2.01, 0.89, 8.71], [6.48, 9.1, 5.86], [9.33, 7.71, 9.27], [10.45, 1.46, 3.11], [0.39, 3.54, 4.47], [9.27, 0.09, 1.19], [4.49, 8.75, 7.51], [8.91, 9.53, 7.17], [2.34, 1.34, 6.25], [3.17, 7.07, 9.14], [0.21, 7.89, 6.7], [6.85, 7.62, 8.14], [2.19, 9.58, 6.08], [7.01, 4.18, 1.41], [8.36, 8.05, 4.69], [0.99, 5.12, 6.34], [2.08, 5.29, 4.06], [0.13, 0.49, 7.18], [8.3, 1.28, 9.85], [4.78, 3.32, 7.2], [6.19, 0.13, 7.91], [2.85, 4.51, 8.47], [8.61, 1.32, 5.38], [10.24, 5.88, 4.73], [1.3, 3.2, 1.98], [1.14, 0.97, 0.58], [4.14, 7.21, 3.92], [7.78, 9.67, 10.27], [1.19, 8.98, 8.81], [0.94, 7.06, 10.59], [5.15, 2.18, 1.95], [7.94, 6.13, 2.58], [4.4, 0.01, 5.86], [0.95, 9.44, 2.04], [1.4, 7.93, 4.22], [0.85, 3.43, 10.14], [2.5, 7.18, 2.02], [5.02, 4.48, 3.66], [10.5, 9.84, 4.92], [2.62, 9.24, 10.61], [10.4, 7.2, 2.43], [7.31, 2.69, 7.79], [10.15, 10.31, 9.66], [2.71, 0.26, 3.98], [6.81, 4.66, 6.22], [4.2, 8.92, 1.98], [7.0, 0.16, 3.91], [10.67, 5.49, 8.5], [6.22, 2.0, 5.51]], "P": [[7.33, 1.52, 4.54], [2.93, 0.08, 5.41], [1.32, 1.41, 7.45], [3.97, 7.47, 2.45], [0.83, 4.97, 4.84], [8.84, 0.02, 10.46]], "Si": [[2.0, 7.89, 9.75], [8.46, 4.76, 1.55], [6.69, 7.02, 1.78], [5.39, 9.89, 6.91], [1.09, 7.96, 2.61], [4.22, 9.42, 0.38], [6.31, 3.19, 6.67], [4.09, 4.77, 7.54], [1.66, 2.61, 0.51], [0.88, 8.8, 5.46], [4.67, 1.86, 0.48], [0.02, 3.01, 2.94]]}}, "density": {"method": "The volume that VASP's r²SCAN+rVV10 gave after the learned potential's quench.", "known_error": "It was 4% from the measured density (root mean square) in 45 oxide glasses and dense films.", "g_per_cm3": 2.65}, "thermal_conductivity": {"method": "Calculated by the harmonic theory of Allen and Feldman, in r²SCAN+rVV10 without spin, by our plane-wave PAW DFT code. That relaxed the cell's atoms again at its volume, to 0.003 eV/Å, and found its force constants by perturbation theory, at 500 eV and Γ. They were interpolated to 4×4×4 wavevectors, with the long-ranged forces of the Born charges. A mode's diffusivity sums its couplings to the others by the heat flux, and we gave that sum's delta function a Gaussian's standard deviation of 1.6 meV, which is four spacings of the lower half of the modes. The modes have Bose–Einstein statistics, and the structure is frozen at every temperature. Anharmonicity, the long free paths of sound waves, any electrons' heat and a film's interfaces are left out.", "known_error": "It usually reads low, and it failed its check on films. For about 55 bulk oxide glasses at room temperature, it gave a median 0.8 of the measured value, and 0.65 to 1.1 for eight in ten. About a quarter of those were measured as diffusivities, which we multiplied by our own heat capacities. For 19 oxide and nitride films the median was 0.8 too, but that range was 0.5 to 1.6, and it predicted the changes between one laboratory's films no better than assuming none. In–Zn and In–Ga–Zn oxides read 0.45 to 0.75, and no oxide of Hf or Zr could be checked. Other temperatures are nearly unchecked, and the cold values can be much lower still, as Si₃N₄'s was at 100 K.", "at_300_k_w_per_m_k": 0.954, "along_x_y_and_z_at_300_k_w_per_m_k": [1.06, 0.93, 0.871], "by_temperature_w_per_m_k": {"100 K": 0.433, "150 K": 0.629, "200 K": 0.771, "250 K": 0.876, "300 K": 0.954, "400 K": 1.06, "500 K": 1.13, "600 K": 1.17}}, "dielectric_response": {"method": "Perturbation theory in r²SCAN+rVV10 by our DFT code, on a shifted 2×2×2 mesh, with the ions' part from the harmonic modes at Γ. One soft mode can dominate that part in a cell.", "known_error": "These weren't themselves checked against measurements. In 356 oxide cells both constants were a median 2% above those of a method in VASP, whose static constant erred by about 25% against measured oxides. That one was 1.6 to 1.8 times too high for five of nine films with much La or Zr, and only 0.4 to 0.6 of the four highest measured constants, those of Nb₂O₅, SrTa₂O₆, LaLuO₃ and a bismuth borate.", "electronic_dielectric_constant": 2.43, "static_dielectric_constant": 5.41, "mean_born_charges_e": {"Al": 2.77, "O": -1.64, "P": 3.46, "Si": 3.19}}, "run_times": ["r²SCAN+rVV10 relaxation, perturbation theory with a field and Allen–Feldman sums in our DFT code (97 atoms): 384 s on 16 vCPUs (AMD EPYC)."]}